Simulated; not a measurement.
{"formula": "Y2N", "space_group": "R-3m", "property": "Bader charges", "method": {"name": "r²SCAN+rVV10, with Bader's analysis of the density", "program": "our DFT code", "known_error": "In our tests on over 100 crystals, our DFT code's and VASP's mean charges of an element differed by 0.01 e in the median, and by about 0.3 e at most, in perchlorates, where our DFT code's match a calculation with all the electrons."}, "notes": ["A Bader charge is not an oxidation state: in a salt it's usually smaller, and in an alloy it also counts how the atoms share the space.", "Our own script averages the atoms' charges, and gives any maximum of the density on a bond between two like atoms of a non-metal or metalloid to those atoms.", "Electrons between the atoms, as in an electride, count as an atom's unless the density has a maximum there."], "caution": "Some of these results are doubtful; see the notes after them.", "structure": {"cell": {"a": 3.509, "c": 17.685}, "sites": [["Y", "6c", 0, 0, 0.2585], ["N", "3a", 0, 0, 0]], "relaxed_in": "r²SCAN+rVV10", "starting_structure": "a calculated one from the Alexandria database"}, "values": {"mean_charges_e": {"Y": null, "N": -2.1}, "mean_basin_volumes_Å3": {"Y": 20.7, "N": 16.8}, "electrons_outside_the_atoms_per_formula_unit": null}, "ground_state": {"method": "r²SCAN+rVV10", "program": "our DFT code", "energy_above_hull_meV_per_atom": 81, "magnetic_order": "antiferromagnetic"}, "notes_on_the_results": {"notes": ["The density has maxima away from the nuclei, whose 0.42 electrons per formula unit belong to no atom.", "Some are so faint that a small change of the density could remove them. Y has +1.26 e with them and about +1.05 without, so its charge is not settled.", "The basins leave out 8% of the cell, where the density is under 0.001 electrons per bohr³ or belongs to no atom.", "The remaining notes are on the crystal's structure and ground state.", "Only some starts reach its moments, and DFT often gives such a metal moments that the real one lacks, so this one's may not be real."]}, "run_times": {"this_property": ["Our DFT code, r²SCAN+rVV10 single point with Bader charges (6 atoms, 2,000 k-points, spin-polarised): 87 s on 16 vCPUs (AMD EPYC)."]}}